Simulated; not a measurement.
{"formula": "WO3", "space_group": "P2_1/c", "property": "point defect", "of": {"defect": "Ge on W's site"}, "method": {"name": "DD-RSH-CAM supercell at one k-point, with the atoms relaxed from where r²SCAN left them after a search in PBEsol, and corrected for its size", "program": "VASP 6.6.1, with our DFT code for the band gap and the permittivities, and pydefect 0.10.1 for the correction", "known_error": "This sort of defect wasn't checked systematically, but donors' levels deeper than 0.1 eV were 0.4 eV from measured ones on average, and anion vacancies' 0.2 eV; those tests had no relaxation in the hybrid. This method failed a later check on impurities of many sorts, though it would have passed without the cases in Ge. It missed 6 of 24 measured levels, and we allowed at most a fifth. With each missed one put at a band edge, it was off by 19% of the gap on average, and a guess of mid-gap by 28%. That leaves out 82 more, which it hadn't settled or hadn't been run for. Of the 17 in hosts other than Ge it missed 3, and was off by 14%, against that guess's 25%."}, "notes": ["Charges from +4 to −2 were calculated, in a supercell of 64 atoms whose images lie 10.4 Å apart. There, at one mean-value k-point, away from Γ, VASP relaxed 86 defect structures with PBEsol, and then, with r²SCAN, the best at each charge that the defect held. A relaxation stops, often at its first step in the second functional, once it is predicted to gain under 4 meV more in the first or 8 meV in the second, and that gain is counted. One that runs out of steps may have up to 50 meV left. The size correction (after Kumagai and Oba) uses a static permittivity of 10 to 60 by axis.", "This Ge has no valence electron left to give once the defect's charge is −2, so at +2 the further holes are on the host's atoms. Only the nearest neighbours are listed, so longer bonds may be left out.", "The remaining notes are on the crystal's structure and ground state.", "The gap in r²SCAN is typically 20 to 30% too narrow, by our tests."], "caution": "Some of these results are doubtful; see the notes after them.", "values": {"stable_charges": null, "transition_levels": null}, "structure": {"cell": {"a": 5.285, "b": 5.193, "c": 7.742, "beta": 91.37}, "sites": [["W", "4e", 0.2458, 0.2351, 0.2139], ["O", "4e", 0.0395, 0.5372, 0.2827], ["O", "4e", 0.2482, 0.1849, 0.4941], ["O", "4e", 0.4687, 0.5315, 0.7173]], "relaxed_in": "r²SCAN", "starting_structure": "a calculated one from the Materials Project"}, "ground_state": {"method": "r²SCAN", "program": "our DFT code", "energy_above_hull_meV_per_atom": 0, "magnetic_order": "none"}, "notes_on_the_results": {"notes": ["The defect's levels aren't settled, since at a charge of +3 a run didn't finish or didn't settle. The study goes on without counting those runs of the defect, so none of the numbers below is settled. That leaves no calculated state at a charge of +3, though one there may be stable. It may lie far lower, so any formation energy below may be far too high, and any charge beyond those that were calculated is a guess.", "VASP then relaxed the perfect cell and five of the defect's structures in DD-RSH-CAM, on the same lattice. The perfect cell's atoms moved by up to 0.13 Å, which gained 0.68 eV, and the defect's structures were given the same moves beforehand. The valence-band top is the perfect cell's highest level, moved by r²SCAN's step from its k-point to the true top. The gap of 3.98 eV is DD-RSH-CAM's by our DFT code on r²SCAN's structure, plus the 0.04 eV by which relaxing widened it at the cell's k-point. These values leave out spin–orbit coupling, which narrows the ground state's gap by 0.02 eV. DD-RSH-CAM's share of exact exchange falls from 100% at short range to 19% at long range, which is the inverse of the crystal's electronic permittivity, and is half way between at 0.4 Å. Where a band edge is made of d levels whose shell isn't full, DD-RSH-CAM's gap can be far too wide: by 1 to 3 eV in the monoxides from MnO to NiO (Liu et al., 2020, J. Phys.: Condens. Matter 32, 015502). In our tests it is 0.7 eV too wide in TiO₂, whose shell is empty, and in LiCoO₂, whose cobalt has no moment, it is 6.5 eV where HSE06 gives 4.2.", "As the Fermi level rises through the gap, the defect's charge goes from +2 to −1, then −2. (+2/−1) lies 2.12 eV above the valence-band top and 1.85 eV below the conduction-band bottom. It takes more than one electron at once (negative U), and there the charge +1 lies 0.13 eV higher and 0 lies 0.58 eV higher. (−1/−2) lies 2.17 eV above the valence-band top and 1.81 eV below the conduction-band bottom.", "Counting from the valence-band top, the study from r²SCAN's energies, in HSE06's gap of 3.1 eV, has (+2/−2) at 1.31 eV. That puts (+2/−2) 1.78 eV below HSE06's conduction-band bottom.", "At a charge of −2, it has 5 O at 1.77 to 1.88 Å, where W had 5 O at 1.73 to 1.99 Å. At a charge of −1, with one unpaired electron and 82% of the atoms' spin on one O, it has 6 O at 1.83 to 1.91 Å, where W had 5 O at 1.73 to 1.99 Å, and lies 0.3 Å off the site. At a charge of +2, it has 5 O at 1.73 to 1.91 Å, where W had 5 O at 1.73 to 1.99 Å (of which 1 O is now 2.44 Å away), and lies 0.7 Å off the site, and one O atom has moved 2.5 Å off its site, and two O have formed a bond of 1.40 Å.", "The defect's own relaxation in DD-RSH-CAM gained 0.48 eV at +2, 0.13 eV at +1, 0.08 eV at 0, 0.05 eV at −1 and 0.08 eV at −2.", "At a charge of −2 the defect can capture a hole from the valence-band top, which frees 2.17 eV. Its luminescence isn't settled, since its levels aren't, so these numbers are only for information. The atoms then move, by 4.1 amu^½ Å in mass-weighted distance, and give 1.34 eV to phonons, so the emission peaks at 0.83 eV. Of that relaxation, 0.04 eV is the correction for the cell's size, mostly for the ions' polarisation beyond it. The motion and its forces are only those within the cell. By the forces that set off that motion, the phonons' mean energy is 45 meV, and so the Huang–Rhys factor is 30. That makes the band 0.58 eV wide at half its height in the cold, and 0.69 eV at 300 K. The two states' parabolas cross 0.13 eV up, which is the classical barrier to capture without light. Any error in DD-RSH-CAM's gap passes into these energies.", "At a charge of +4 at least one starting structure didn't settle, or rearranged the whole cell, and is left out.", "No functional gave this defect settled charges or levels, so there are none to compare."]}, "run_times": {"this_property": ["Our DFT code, r²SCAN DFPT permittivity and Born charges with their ground state (16 atoms, 72 k-points, further k-points of its own for the field's response): 39 s on 16 vCPUs (Intel Xeon).", "Our DFT code, RPA@r²SCAN dielectric matrix at one q-point with its ground state (16 atoms, 4 k-points, 886 empty bands, 150 eV screening cutoff): 13 s on 16 vCPUs (AMD EPYC).", "Our DFT code, DD-RSH-CAM single point (16 atoms, 48 k-points): 74 s on 16 vCPUs (Intel Xeon).", "Our DFT code, DD-RSH-CAM's screened stand-in single point with band energies (16 atoms, 48 k-points, bands at 4 k-points): 93 s on 16 vCPUs (AMD EPYC).", "Our DFT code, r²SCAN single point (16 atoms, 48 k-points): 5 s on 4 vCPUs (AMD EPYC).", "Our DFT code, HSE06 single point with band energies (16 atoms, 48 k-points, bands at 4 k-points): 72 s on 16 vCPUs (Intel Xeon).", "Our DFT code, r²SCAN single point with band energies (16 atoms, 96 k-points, bands at 4 k-points): 7 s on 4 vCPUs (AMD EPYC).", "Our DFT code, r²SCAN DFPT Γ-point phonons, permittivity and Born charges with their ground state (16 atoms, 72 k-points, further k-points of its own for the field's response): 84 s on 16 vCPUs (Intel Xeon).", "pydefect, finite-size charge corrections, 76 runs: 1 to 5 s each on 4 vCPUs (AMD EPYC), summing to 3.2 min.", "Its runs, timed or not, include those on the perfect crystal, and the semilocal search for the defect's structures."]}}